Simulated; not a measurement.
{"formula": "Sr3CrN3", "space_group": "P6_3/m", "property": "Seebeck coefficient against doping and temperature", "of": {"carriers": "electrons"}, "method": {"name": "Boltzmann equation at a constant relaxation time, on HSE06's bands with spin–orbit coupling, as our own script fitted them to its levels and r²SCAN's", "program": "The DFT code and BoltzTraP2 26.3.1", "known_error": "In our tests on five undoped semimetals at 300 K, it had the wrong sign in two, and missed the measured coefficients by 8 to 79 μV/K, while it gave another, Fe₂VAl, a false gap of about 1 eV. In later tests with the DFT code on ScAs and WSi₂, whose bands overlap by over 1 eV, it had the right signs, and missed their small coefficients by up to 7 μV/K. Our only test on a doped crystal whose bands overlap by over 0.1 eV in r²SCAN was Cu₃SbSe₄, which is really a semiconductor, and there it missed measured coefficients by up to 370 μV/K."}, "notes": ["BoltzTraP2 interpolated the bands from 464 k-points that symmetry leaves distinct, and misses further points near the edges by about 6 meV.", "Each mass is that of one parabolic band with as many electrons and the same conductivity or Seebeck coefficient. Those are of the electrons alone, and count the undoped crystal's own among them. The Seebeck mass is null where no such band was found.", "While one sign of carrier conducts, the coefficient depends on how the relaxation time changes with energy, and not on its length. The second set of values has scattering in proportion to the density of states, which in doped crystals missed measurements by more, nearly always falling short, and sometimes had the wrong sign. Among undoped semimetals it had the measured sign in CoSi, NbP, NbAs, TaAs and ScAs, but on r²SCAN's bands not in Fe₂VAl.", "Doping only moves the Fermi level in the static crystal's bands, which is crude at 10²¹ per cm³. Phonon drag and polarons are left out, and whether the crystal can be so doped or so heated isn't calculated."], "caution": "Some of these results are doubtful; see the notes after them.", "values": {"net_doping_per_cm3": [1e+18, 1e+19, 1e+20, 1e+21], "seebeck_coefficient_microvolt_per_K": {"300 K": [-6, -6, -5, 12], "600 K": [-10, -11, -11, 6], "900 K": [-12, -12, -12, -2]}, "seebeck_coefficient_with_scattering_by_density_of_states_microvolt_per_K": {"300 K": [-8, -7, -8, 26], "600 K": [-18, -18, -19, 17], "900 K": [-20, -20, -20, 5]}, "seebeck_coefficient_by_axis_microvolt_per_K": {"a": {"300 K": [-13, -13, -14, -5], "600 K": [-25, -25, -25, -27], "900 K": [-37, -37, -37, -50]}, "c": {"300 K": [-6, -6, -5, 13], "600 K": [-9, -9, -10, 10], "900 K": [-10, -10, -10, 4]}}, "conductivity_over_relaxation_time_1e18_per_ohm_m_s": {"300 K": [44, 44, 45, 49], "600 K": [44, 45, 45, 49], "900 K": [45, 45, 46, 49]}, "conductivity_over_relaxation_time_by_axis_1e18_per_ohm_m_s": {"a": {"300 K": [5.0, 5.0, 5.2, 6.6], "600 K": [5.1, 5.1, 5.3, 7.1], "900 K": [5.2, 5.2, 5.4, 7.6]}, "c": {"300 K": [120, 120, 120, 130], "600 K": [120, 120, 130, 130], "900 K": [120, 120, 130, 130]}}, "undoped_seebeck_coefficient_microvolt_per_K": {"300 K": -6, "600 K": -10, "900 K": -12}, "undoped_seebeck_coefficient_with_scattering_by_density_of_states_microvolt_per_K": {"300 K": -8, "600 K": -18, "900 K": -20}, "undoped_seebeck_coefficient_by_axis_microvolt_per_K": {"a": {"300 K": -13, "600 K": -25, "900 K": -37}, "c": {"300 K": -6, "600 K": -9, "900 K": -10}}, "undoped_conductivity_over_relaxation_time_1e18_per_ohm_m_s": {"300 K": 44, "600 K": 44, "900 K": 45}, "undoped_conductivity_over_relaxation_time_by_axis_1e18_per_ohm_m_s": {"a": {"300 K": 5.0, "600 K": 5.1, "900 K": 5.2}, "c": {"300 K": 120, "600 K": 120, "900 K": 120}}, "undoped_carriers_of_each_sign_per_cm3": {"300 K": 1.8e+20, "600 K": 2.3e+20, "900 K": 3e+20}, "fermi_level_above_the_conduction_band_bottom_eV": {"300 K": [0.08, 0.08, 0.1, 0.32], "600 K": [0.08, 0.08, 0.1, 0.31], "900 K": [0.08, 0.08, 0.1, 0.31]}, "conductivity_mass_in_electron_masses": {"300 K": [0.21, 0.21, 0.25, 0.64], "600 K": [0.29, 0.29, 0.31, 0.65], "900 K": [0.36, 0.36, 0.38, 0.69]}, "seebeck_mass_in_electron_masses": {"300 K": [0.59, 0.58, 0.52, null], "600 K": [0.63, 0.63, 0.6, 0.099], "900 K": [0.57, 0.57, 0.55, 0.27]}, "highest_power_factor_over_relaxation_time_1e10_W_per_m_K2_s": {"300 K": 0.69, "600 K": 0.61, "900 K": 0.65}, "doping_at_that_power_factor_per_cm3": {"300 K": 4e+20, "600 K": 2e+20, "900 K": 4e+19}, "seebeck_coefficient_at_that_power_factor_microvolt_per_K": {"300 K": -12, "600 K": -11, "900 K": -12}, "overlap_of_these_bands_eV": 0.45}, "structure": {"cell": {"a": 7.787, "c": 5.211}, "sites": [["Sr", "6h", 0.3569, 0.0832, 0.25], ["Cr", "2c", "1/3", "2/3", 0.25], ["N", "6h", 0.1224, 0.684, 0.25]], "relaxed_in": "r²SCAN", "starting_structure": "a calculated one from the Materials Project"}, "ground_state": {"method": "r²SCAN", "program": "dft", "energy_above_hull_meV_per_atom": 0, "magnetic_order": "none"}, "notes_on_the_results": {"notes": ["The bands are r²SCAN's, corrected by a fit to HSE06's own levels at 63 k-points. Near the edges the fit misses a point that is left out of it by about 18 meV, on average.", "The bands have an overlap of 0.45 eV, against an overlap of 0.49 eV in r²SCAN with spin–orbit coupling. A narrow gap or an overlap can change much with the method, and these results with it.", "Within 0.3 eV of their bottom, the conduction bands have minima at L (3 valleys). Valleys with a barrier of under 15 meV between them count as one.", "If the real crystal has a gap, even HSE06 may leave it too narrow or closed, since the structure was relaxed without one, which can move the bonds that set it.", "The undoped crystal's own electrons and holes change the coefficient by 10 μV/K or more up to 10²⁰ per cm³ at 300 K, up to 10²¹ at 600 K and up to 10²¹ at 900 K, and the second set's often at heavier doping and lower temperature too. Those values, of which some even have their sign reversed, hang on the overlap, and on giving electrons and holes the same relaxation time.", "The undoped values hang on the overlap, and the coefficient above all on the assumption that electrons and holes have the same relaxation time.", "The values without an axis are for grains of all orientations side by side. It can conduct under 5% as well in the plane of a and b as it does at best, so the coefficient there is of little use, and a few carriers of the other sign can set it.", "The highest power factor is sought among the dopings of 10¹⁷ to 10²¹ per cm³ that give the coefficient the carriers' own sign, and leave the Fermi level within 0.5 eV of the overlap. At 300, 600 and 900 K its coefficient is under 100 μV/K in size, so the carriers' own conduction of heat would leave a poor thermoelectric.", "The remaining notes are on the crystal's structure and ground state.", "The ground state's bands, in r²SCAN, touch or overlap only slightly, and that functional can close a real gap."]}, "run_times": {"this_property": ["r²SCAN+SOC single point with band energies, 10 runs (14 atoms, 216 k-points): from 19 s (bands at 9 k-points) to 88 s (bands at 85 k-points) on 16 vCPUs, summing to 6.8 min.", "Gaussian-process model of a hybrid's correction to the bands, 5 runs: 1 to 3 s each on 4 vCPUs (Intel Xeon), summing to 10 s.", "HSE06+SOC single point with band energies, 5 runs (14 atoms, 36 k-points, light settings): from 8.9 min (bands at 9 k-points) to 11 min (bands at 12 k-points) on 32 vCPUs (AMD EPYC), summing to 48 min.", "BoltzTraP2, band interpolation and Boltzmann transport (14 atoms, 12 bands, 464 irreducible k-points): 14 s on 4 vCPUs (Intel Xeon).", "BoltzTraP2, band interpolation and search for valleys (14 atoms, 12 bands, 464 irreducible k-points): 11 s on 4 vCPUs (Intel Xeon).", "Together these used 27 vCPU-hours."]}}